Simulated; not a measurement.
{"formula": "KNdW2O8", "space_group": "C2/m", "property": "lattice thermal conductivity", "of": {"temperature_K": 300}, "method": {"name": "the phonons' Boltzmann equation with three-phonon, four-phonon and isotope scattering, and wave-like tunnelling between branches, on forces from r²SCAN", "program": "Our DFT code, phono3py 4.13 and FourPhonon 1.3, with our own scripts for the force constants", "known_error": "In our test of r²SCAN near 300 K on 44 crystals that are bonded in three dimensions, it lay typically 13% above single crystals' measured values and 50% above polycrystals', and one in ten was off by a factor of 2."}, "notes": ["The conductivity is a mean over directions, for the perfect lattice as it is at 0 K, whether or not that survives to this temperature.", "The force constants were fitted to the forces in 70 randomly displaced supercells, with Born charges found by perturbation theory in our DFT code with r²SCAN.", "The strongest bonds set the cubic forces' share, which says little of a loosely held atom.", "The carriers' medians are weighted by the heat that each mode carries, and that of the free path needn't be the product of the other two. These medians follow whichever modes still carry the heat, so more scattering can raise them.", "Branches are counted from the lowest at each wavevector.", "The phonons' mesh has 250 wavevectors, and a listed mode's share of the heat is that of all its equivalent wavevectors together. The modes nearest Γ also stand for the longer waves that the mesh misses, so their shares, and those of the lowest frequencies, depend on the mesh.", "Tunnelling between branches is in the conductivity, and is left out of the shares of the heat and of the medians.", "The 4f levels of Nd, which scatter phonons and hold heat in a real crystal, are left out.", "An element's sites are numbered in the order in which the structure lists them.", "Wavevectors q are in the reciprocal axes of the conventional cell.", "Our tests of these vibrations against measurement had no crystal with a partly filled 4f shell in the core.", "The values leave out spin–orbit coupling.", "The remaining notes are on the crystal's structure and ground state.", "Nd is calculated as trivalent, with its 4f electrons held in the core, so their moment and levels are left out. Its PAW file is pslibrary's, regenerated with an added f projector that was set by agreement with VASP.", "The gap in r²SCAN is usually too narrow, but the 4f levels that are left out, above all Pr's and Tb's, can really lie inside a wide gap, and make the real one narrower still.", "The ground state's values with spin–orbit coupling are our DFT code's without it, plus the changes that VASP finds in r²SCAN, since our DFT code can't add it with our PAW files that hold 4f electrons in the core."], "values": {"conductivity_W_per_m_K": 2.7, "conductivity_by_axis_W_per_m_K": {"a": 2.9, "b": 2.5, "c": 2.8}, "principal_conductivities_W_per_m_K": [2.5, 2.5, 3.0], "isotopically_pure_conductivity_W_per_m_K": 2.7, "conductivity_in_100_nm_grains_W_per_m_K": 2.0, "conductivity_by_axis_within_one_100_nm_grain_W_per_m_K": {"a": 2.2, "b": 1.9, "c": 2.1}, "frequency_below_which_heat_is_carried_in_100_nm_grains_cm-1": {"50%": 53, "90%": 243}, "percent_of_heat_by_the_lowest_three_branches_in_100_nm_grains": 70, "lattice_thermal_diffusivity_mm2_per_s": 1.2, "isochoric_heat_capacity_MJ_per_m3_K": 2.26, "heat_carriers": {"median_free_path_nm": 29, "median_speed_km_per_s": 2.4, "median_lifetime_ps": 9.6, "percent_of_heat_capacity_that_carries_half_the_heat": 0.73}, "frequency_below_which_heat_is_carried_cm-1": {"50%": 48, "90%": 148}, "percent_of_heat_by_frequency_cm-1": {"0 to 50": 56, "50 to 100": 28, "100 to 150": 6, "150 to 200": 2, "200 to 250": 0, "250 to 300": 1, "300 to 350": 0, "350 to 400": 1, "over 400": 5}, "percent_of_heat_by_branch": {"1": 29, "2": 27, "3": 21, "4": 3, "5": 2, "6": 1, "7 to 72": 17}, "modes_that_carry_the_most_heat": [{"branch": 1, "at": "q = (1/5, 0, 0)", "equivalent_wavevectors": 2, "frequency_cm-1": 20, "speed_km_per_s": 2.5, "lifetime_ps": 65, "percent_of_heat": 3.3}, {"branch": 1, "at": "q = (1/5, 1/5, −1/5)", "equivalent_wavevectors": 4, "frequency_cm-1": 26, "speed_km_per_s": 2.3, "lifetime_ps": 43, "percent_of_heat": 3.1}, {"branch": 2, "at": "q = (1/5, 0, −1/5)", "equivalent_wavevectors": 2, "frequency_cm-1": 24, "speed_km_per_s": 2.6, "lifetime_ps": 51, "percent_of_heat": 3.1}, {"branch": 3, "at": "q = (0, 1/5, 0)", "equivalent_wavevectors": 2, "frequency_cm-1": 31, "speed_km_per_s": 4.9, "lifetime_ps": 24, "percent_of_heat": 3.1}, {"branch": 3, "at": "q = (1/5, 0, −1/5)", "equivalent_wavevectors": 2, "frequency_cm-1": 41, "speed_km_per_s": 4.2, "lifetime_ps": 18, "percent_of_heat": 2.8}, {"branch": 3, "at": "q = (1/5, 0, 0)", "equivalent_wavevectors": 2, "frequency_cm-1": 39, "speed_km_per_s": 4.6, "lifetime_ps": 16, "percent_of_heat": 2.7}, {"branch": 1, "at": "q = (1/5, 1/5, 0)", "equivalent_wavevectors": 4, "frequency_cm-1": 24, "speed_km_per_s": 2.3, "lifetime_ps": 34, "percent_of_heat": 2.3}, {"branch": 3, "at": "q = (1/5, 1/5, −1/5)", "equivalent_wavevectors": 4, "frequency_cm-1": 50, "speed_km_per_s": 4.1, "lifetime_ps": 9.3, "percent_of_heat": 2.2}], "heat_capacity_weighted_anharmonic_linewidth_percent_of_frequency": 2.3, "cubic_forces_at_classical_thermal_displacements_percent_of_harmonic": 14, "four_phonon_percent_of_heat_carrying_phonons_scattering": 6, "tunnelling_percent_of_conductivity": 10}, "structure": {"cell": {"a": 10.217, "b": 10.813, "c": 7.51, "beta": 126.16}, "sites": [["K", "4i", 0.1885, 0, 0.5253], ["Nd", "4g", 0, 0.1957, 0], ["W", "4h", 0, 0.3352, 0.5], ["W", "4i", 0.2996, 0, 0.0558], ["O", "4i", 0.0768, 0, 0.896], ["O", "4i", 0.4846, 0, 0.6584], ["O", "8j", 0.0453, 0.2359, 0.3553], ["O", "8j", 0.1695, 0.373, 0.0659], ["O", "8j", 0.2185, 0.3742, 0.736]], "relaxed_in": "r²SCAN", "starting_structure": "a measured one from the Crystallography Open Database"}, "ground_state": {"method": "r²SCAN", "program": "our DFT code", "energy_above_hull_meV_per_atom": 0, "magnetic_order_without_4f_moments": "none"}, "notes_on_the_results": {"notes": ["The direction of the lowest principal value lies along b.", "The conductivity would be 6% higher without four-phonon scattering, and unchanged in the relaxation-time approximation.", "Our own correction for the longest sound waves, which phono3py's mesh samples poorly, gives 15% of the conductivity.", "The grains' walls are taken to scatter every phonon. The conductivity in grains includes 0.28 W/(m K) of tunnelling, which was calculated again with the walls' scattering added to the modes' widths. The values by axis within one grain include tunnelling.", "Tunnelling isn't calculated again for the mean values without four-phonon scattering and with one isotope of each element, but is held at 0.28 W/(m K).", "By the fitted force constants, the lowest optical mode at Γ is 57 cm⁻¹, with 33% of its kinetic energy on Nd, 26% on W (21% on W1), 22% on O (15% on O3) and 19% on K; and the lowest mode of the waves that double the cell, at q = (0, 0, 1/2), is 44 cm⁻¹, moving the atoms mostly along b, with 50% of its kinetic energy on W (35% on W2 and 15% on W1), 22% on Nd, 15% on K and 14% on O. A mode can be low because its atoms are heavy, so these shares needn't show which atom is held most loosely.", "A separate calculation of its harmonic spectrum, by frozen waves, found no imaginary mode at its own wavevectors."]}, "run_times": {"this_property": ["Drawing of randomly displaced supercells: 2 s on 4 vCPUs (AMD EPYC).", "Our DFT code, r²SCAN single point, 72 runs: from 6 s (96 atoms, 2 k-points) to 46 s (120 atoms, 9 k-points) on 16 vCPUs, summing to 17 min.", "Our DFT code, r²SCAN single point, 2 runs (72 atoms, 2 k-points): 17 s each on 4 vCPUs (AMD EPYC).", "Our DFT code, r²SCAN DFPT permittivity and Born charges with their ground state (24 atoms, 3×3×3 k-mesh, 4×4×4 k-mesh for the field's response in a reduced basis): 2.7 min on 16 vCPUs (AMD EPYC).", "phono3py and FourPhonon, phonon Boltzmann transport with three-phonon scattering and randomly sampled four-phonon processes, after a fit of force constants to given forces (24 atoms, 250 three-phonon q-points): 8.1 min on 16 vCPUs (AMD EPYC).", "Together these used 7.6 vCPU-hours."]}}